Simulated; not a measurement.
{"formula": "GdIr2", "space_group": "Fd-3m", "property": "Mössbauer parameters", "of": {"nucleus": "155Gd"}, "method": {"name": "r²SCAN", "program": "dft", "known_error": "In our tests its isomer shifts missed 17 measured ones by 0.02 mm/s on average, of a range of 0.7."}, "notes": ["The parameters are for atoms at rest. Velocities are for the γ ray of 86.5 keV.", "The isomer shift is against a source in SmPd₃, from the density at the nucleus by a straight line that is fitted to the measured shifts of 17 sites. Thirteen of those sites are in closely related silicides, and none is in an oxide.", "The values leave out spin–orbit coupling.", "The remaining notes are on the crystal's structure and ground state.", "r²SCAN can choose the wrong magnetic order in a metal."], "caution": "The crystal's structure or ground state is in some doubt; see the notes after the results.", "structure": {"origin_choice": 2, "cell": {"a": 7.565}, "sites": [["Gd", "8a", 0.125, 0.125, 0.125], ["Ir", "16d", 0.5, 0.5, 0.5]], "relaxed_in": "r²SCAN", "starting_structure": "a measured one from the Crystallography Open Database"}, "values": {"sites": {"Gd": {"isomer_shift_mm_per_s": 0.32, "quadrupole_coupling_mm_per_s": 0}}}, "ground_state": {"method": "r²SCAN", "program": "dft", "energy_above_hull_meV_per_atom": 0, "magnetic_order": "ferromagnetic"}, "notes_on_the_results": {"notes": ["No hyperfine field is given, since in our tests at Eu and Gd its contact part was 3 to 8 times the whole measured field.", "The remaining notes are on the crystal's structure and ground state.", "Spin–orbit coupling takes the ground state's density of states at the Fermi level from 0.45 to 0.67 per eV per atom. So large a change may come from a sharp peak, and is then unreliable."]}, "run_times": {"this_property": ["r²SCAN single point with electric field gradients (6 atoms, 15×15×15 k-mesh, spin-polarised): 23 s on 16 vCPUs (AMD EPYC).", "r²SCAN single point with electric field gradients (6 atoms, 12×12×12 k-mesh, spin-polarised): 47 s on 4 vCPUs (AMD EPYC).", "Together these used 9.3 vCPU-minutes."]}}